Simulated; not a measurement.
{"formula": "BiCu6S6", "space_group": "Cm", "property": "Bader charges", "method": {"name": "r²SCAN, with Bader's analysis of the density", "program": "our DFT code", "known_error": "In our tests on over 100 crystals, our DFT code's and VASP's mean charges of an element differed by 0.01 e in the median, and by about 0.3 e at most, in perchlorates, where our DFT code's match a calculation with all the electrons."}, "notes": ["Sites are numbered by element in the order of the structure's list, and are given only where an element's atoms differ by 0.05 e or more.", "A Bader charge is not an oxidation state: in a salt it's usually smaller, and in an alloy it also counts how the atoms share the space.", "Our own script averages the atoms' charges, and gives any maximum of the density on a bond between two like atoms of a non-metal or metalloid to those atoms.", "Electrons between the atoms, as in an electride, count as an atom's unless the density has a maximum there.", "The values leave out spin–orbit coupling."], "values": {"mean_charges_e": {"Bi": 1.35, "Cu": 0.58, "S": -0.8}, "charges_of_unlike_sites_e": {"Cu1": 0.55, "Cu2": 0.55, "Cu3": 0.65, "Cu4": 0.56, "Cu5": 0.56, "Cu6": 0.61, "S1": -0.72, "S2": -0.79, "S3": -0.84, "S4": -0.84, "S5": -0.85, "S6": -0.78}, "mean_basin_volumes_Å3": {"Bi": 20.6, "Cu": 13.3, "S": 23.3}}, "structure": {"cell": {"a": 6.838, "b": 3.74, "c": 18.777, "beta": 91.15}, "sites": [["Bi", "2a", 0, 0, 0], ["Cu", "2a", 0.1247, 0, 0.3501], ["Cu", "2a", 0.3436, 0, 0.4585], ["Cu", "2a", 0.3501, 0, 0.2112], ["Cu", "2a", 0.4597, 0, 0.6844], ["Cu", "2a", 0.6359, 0, 0.5518], ["Cu", "2a", 0.6745, 0, 0.7921], ["S", "2a", 0.0259, 0, 0.2407], ["S", "2a", 0.307, 0, 0.5802], ["S", "2a", 0.3319, 0, 0.0885], ["S", "2a", 0.6539, 0, 0.4176], ["S", "2a", 0.6682, 0, 0.9108], ["S", "2a", 0.9859, 0, 0.7511]], "relaxed_in": "r²SCAN", "starting_structure": "a calculated one from the Materials Project"}, "ground_state": {"method": "r²SCAN", "program": "our DFT code", "energy_above_hull_meV_per_atom": 56, "magnetic_order": "none"}, "notes_on_the_results": {"notes": ["The remaining notes are on the crystal's structure and ground state.", "The crystal's relaxation began in space group P1 with 13 atoms in the primitive cell, and ended within 0.03 Å of the higher symmetry of space group Cm."]}, "run_times": {"this_property": ["Our DFT code, r²SCAN single point with Bader charges (13 atoms, 416 k-points): 78 s on 16 vCPUs (Intel Xeon)."]}}